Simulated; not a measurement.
{"material": "amorphous Ta₃₈Ti₃₇Ni₂₅", "nominal_atomic_percent": {"Ni": 25.0, "Ta": 38.0, "Ti": 37.0}, "how_its_cells_were_made": "The learned potential PET-MAD-S 1.6 cooled 6 melts of about 100 atoms (starting temperature 2000 to 2500 K) at 16 to 19 K/ps, with its pressure corrected to DFT's, to 45% of their starting temperature, and then to 300 K in a few ps. VASP, in r²SCAN at one k-point, without spin, then relaxed each glass's atoms and volume at 0 K. So fast a quench leaves more disorder than a real glass has, and the composition may really crystallise or unmix.", "cell": "Number 6 of 6. One cell's values scatter about the glass's.", "atoms_in_the_cell": {"Ni": 25, "Ta": 38, "Ti": 37}, "structure": {"method": "A learned potential's quench, relaxed in r²SCAN by VASP.", "cubic_cell_side_angstrom": 11.674, "positions_angstrom": {"Ni": [[2.53, 7.26, 3.8], [2.82, 0.8, 9.6], [1.31, 7.3, 8.64], [5.83, 8.14, 10.15], [9.3, 1.13, 7.05], [6.64, 9.08, 6.17], [9.77, 4.81, 8.97], [7.39, 2.63, 6.19], [7.88, 11.55, 8.73], [2.76, 6.04, 10.72], [9.4, 7.45, 3.62], [4.4, 5.9, 2.98], [0.96, 0.47, 8.22], [10.99, 4.29, 2.18], [4.05, 10.68, 0.86], [6.58, 9.59, 3.22], [1.99, 10.55, 11.26], [2.54, 6.94, 1.44], [0.35, 8.23, 4.23], [10.79, 8.67, 9.18], [3.54, 8.59, 11.55], [0.63, 8.89, 6.94], [10.23, 8.43, 5.58], [1.23, 0.06, 1.52], [9.64, 2.39, 9.15]], "Ta": [[6.3, 0.11, 10.83], [3.68, 9.34, 7.22], [8.02, 7.19, 8.8], [6.25, 2.4, 0.49], [1.93, 3.26, 10.58], [0.51, 0.91, 10.86], [3.72, 4.3, 0.6], [0.84, 5.32, 0.61], [4.69, 2.58, 9.82], [10.55, 6.74, 7.36], [4.08, 10.45, 9.88], [7.39, 6.82, 11.62], [4.33, 3.05, 2.9], [10.77, 1.2, 1.71], [11.45, 7.5, 1.84], [8.42, 9.67, 10.49], [5.13, 0.54, 7.81], [8.63, 4.68, 4.11], [4.96, 10.68, 5.08], [8.67, 2.8, 1.7], [0.79, 4.57, 6.5], [10.92, 10.17, 0.09], [3.18, 0.23, 3.27], [8.33, 11.39, 1.66], [8.0, 7.01, 5.81], [1.93, 4.98, 3.2], [2.3, 9.58, 4.77], [10.41, 11.39, 8.89], [2.81, 2.46, 7.55], [4.23, 8.98, 2.69], [6.09, 4.95, 4.86], [10.72, 10.13, 3.03], [9.5, 0.92, 4.37], [0.03, 1.73, 6.32], [8.88, 8.6, 1.43], [2.2, 2.62, 4.73], [5.7, 0.28, 2.44], [4.84, 7.66, 4.96]], "Ti": [[3.57, 1.28, 0.43], [7.62, 4.84, 7.62], [6.36, 9.66, 8.38], [5.44, 6.61, 7.32], [9.76, 3.7, 6.56], [1.17, 8.01, 11.12], [4.83, 6.85, 0.78], [0.63, 0.44, 4.02], [10.11, 7.06, 10.92], [11.08, 5.96, 4.53], [2.55, 0.07, 6.37], [8.47, 9.75, 4.45], [7.3, 2.17, 8.82], [5.25, 3.65, 7.34], [6.93, 7.14, 2.91], [3.53, 4.89, 5.54], [8.12, 4.31, 10.74], [1.31, 9.91, 9.05], [0.19, 2.86, 8.69], [3.66, 7.67, 9.27], [10.76, 3.44, 11.34], [5.59, 5.3, 9.88], [7.37, 0.11, 6.13], [11.16, 3.12, 4.07], [4.85, 1.8, 5.29], [1.99, 7.06, 6.22], [11.08, 10.71, 6.04], [2.98, 5.04, 8.43], [9.09, 1.03, 11.05], [1.56, 2.63, 1.78], [6.54, 4.69, 1.87], [1.66, 9.48, 1.92], [6.2, 9.4, 0.68], [9.04, 9.42, 7.44], [9.24, 5.69, 1.51], [0.28, 5.44, 9.55], [7.04, 2.37, 3.82]]}}, "density": {"method": "The volume that VASP's r²SCAN gave after the learned potential's quench.", "known_error": "Against 31 measured amorphous metals it was 3% high on average, and its root-mean-square error in a change was 9%.", "g_per_cm3": 10.6}, "resistivity": {"method": "Calculated by the Kubo–Greenwood formula, in r²SCAN without spin, by our plane-wave PAW DFT code, at 500 eV on a shifted 3×3×3 mesh. The formula's delta function is broadened to a half-width of 0.1 eV at 1/e of its height. The conductivity is averaged over the axes. The structure is VASP's relaxed one, with no thermal motion, so the temperature enters only by the Fermi function. Spin–orbit coupling, localisation beyond the cell, and a real sample's impurities, voids and surfaces are left out.", "known_error": "It narrowly missed our bar on 93 measured amorphous metals with under 40% of Mn, Fe and Co. It was about 10% low on average, and the root-mean-square error of the logarithm was 26% (32% among films), against 53% for one constant. By a split made afterwards, the 71 that are based on transition metals give 21% against 28%, with 83% of clearly different pairs in the right order, where our bar is 85%. All ten that measure over 300 µΩ cm came out at 0.4 to 0.7 of that. Only one of the 93 held nitrogen, and none was a boride or phosphide of an early transition metal.", "cautions": ["Some of these results are doubtful; see the notes after them."], "at_300_k_microohm_cm": 158.0, "at_other_broadenings_microohm_cm": {"0.05 eV": 166.0, "0.2 eV": 153.0, "0.4 eV": 147.0}, "notes_on_the_results": {"cautions": ["In this cell, the program found no broadening at which the conductivity is level at 300 K.", "Among the checked alloys that were calculated at 100 to 200 µΩ cm, one constant did as well as this method (22%), so a small difference from another such alloy may not be real."]}}, "density_of_states": {"method": "Our sums over the same levels, in r²SCAN without spin, by our plane-wave PAW DFT code, each broadened by exp(−x²/s²) with s = 0.15 eV, and counting both spins.", "known_error": "It wasn't checked against measurements. A measured Sommerfeld coefficient is larger than the bare one, by the electrons' coupling to vibrations and spins.", "at_the_fermi_level_per_ev_and_atom": 0.96}, "run_times": ["r²SCAN ground state and Kubo–Greenwood sums in our DFT code (100 atoms): 360 s on 16 vCPUs (AMD EPYC)."]}